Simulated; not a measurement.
{"formula": "Sr2Ag4In3Sn", "space_group": "P-4m2", "property": "Bader charges", "method": {"name": "r²SCAN, with Bader's analysis of the density", "program": "our DFT code", "known_error": "In our tests on over 100 crystals, our DFT code's and VASP's mean charges of an element differed by 0.01 e in the median, and by about 0.3 e at most, in perchlorates, where our DFT code's match a calculation with all the electrons."}, "notes": ["Sites are numbered by element in the order of the structure's list, and are given only where an element's atoms differ by 0.05 e or more.", "A Bader charge is not an oxidation state: in a salt it's usually smaller, and in an alloy it also counts how the atoms share the space.", "Our own script averages the atoms' charges, and gives any maximum of the density on a bond between two like atoms of a non-metal or metalloid to those atoms.", "Electrons between the atoms, as in an electride, count as an atom's unless the density has a maximum there.", "The values leave out spin–orbit coupling."], "values": {"mean_charges_e": {"Sr": 1.43, "Ag": -0.65, "In": -0.02, "Sn": -0.19}, "charges_of_unlike_sites_e": {"Ag1": -0.59, "Ag2": -0.59, "Ag3": -0.7, "In1": 0.05, "In2": -0.06}, "mean_basin_volumes_Å3": {"Sr": 21.3, "Ag": 26.1, "In": 26.4, "Sn": 29.2}}, "structure": {"cell": {"a": 4.715, "c": 11.492}, "sites": [["Sr", "2g", 0, 0.5, 0.2452], ["Ag", "1a", 0, 0, 0], ["Ag", "1b", 0.5, 0.5, 0], ["Ag", "2g", 0, 0.5, 0.6384], ["In", "1c", 0.5, 0.5, 0.5], ["In", "2g", 0, 0.5, 0.8755], ["Sn", "1d", 0, 0, 0.5]], "relaxed_in": "r²SCAN", "starting_structure": "a calculated one from the Alexandria database"}, "ground_state": {"method": "r²SCAN", "program": "our DFT code", "energy_above_hull_meV_per_atom": 53, "magnetic_order": "none"}, "run_times": {"this_property": ["Our DFT code, r²SCAN single point with Bader charges (10 atoms, 384 k-points): 31 s on 4 vCPUs (AMD EPYC)."]}}